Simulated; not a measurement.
{"formula": "CaGa2O4", "space_group": "Pna2_1", "property": "point defect", "of": {"defect": "Cl on O's site", "site": ["O", "4a", 0.0921, 0.1338, 0.5157]}, "method": {"name": "r²SCAN supercell at one k-point, searched from several starting structures in PBEsol, relaxed in VASP, given its energies by single points in our DFT code, corrected for its size, and set against HSE06's band edges", "program": "VASP 6.6.1 for the supercells' structures, with our DFT code for their energies, our DFT code for the band edges and the permittivity, and pydefect 0.10.1 for the correction", "known_error": "Twenty donors' levels were 0.15 eV from measured ones on average, but the seven deeper than 0.1 eV were 0.4 off and the worst 1.4; formation energies were 0.5 eV off for Schottky and Frenkel pairs, nearly all in halides, and a like calculation of neutral oxygen vacancies was 0.8 eV off. All those tests but the oxygen vacancies' had VASP's energies for the supercells, and not our DFT code's. The cells weren't relaxed again in our DFT code, which would usually change the energies only slightly."}, "notes": ["The remaining notes are on the crystal's structure and ground state.", "The gap in r²SCAN is typically 20 to 30% too narrow, by our tests."], "caution": "Some of these results are doubtful; see the notes after them.", "structure": {"cell": {"a": 10.329, "b": 7.727, "c": 9.133}, "sites": [["Ca", "4a", 0.1144, 0.0027, 0], ["Ca", "4a", 0.1796, 0.4933, 0.0482], ["Ga", "4a", 0.094, 0.6853, 0.6717], ["Ga", "4a", 0.1166, 0.2838, 0.6729], ["Ga", "4a", 0.129, 0.6917, 0.3448], ["Ga", "4a", 0.1517, 0.2399, 0.3458], ["O", "4a", 0.0314, 0.4764, 0.6081], ["O", "4a", 0.0423, 0.2404, 0.8529], ["O", "4a", 0.047, 0.1729, 0.1944], ["O", "4a", 0.0921, 0.1338, 0.5157], ["O", "4a", 0.1798, 0.6578, 0.8443], ["O", "4a", 0.1974, 0.4706, 0.3193], ["O", "4a", 0.2058, 0.7455, 0.5223], ["O", "4a", 0.2037, 0.7946, 0.1789]], "relaxed_in": "r²SCAN", "starting_structure": "a measured one from the Crystallography Open Database"}, "values": {"host_band_gap_eV": 4.87, "stable_charges": null, "transition_levels": [{"charges": "+1/0", "above_valence_band_eV": null, "below_conduction_band_eV": null}, {"charges": "0/-1", "above_valence_band_eV": null, "below_conduction_band_eV": null}], "formation_energy_with_fermi_level_at_valence_band_top_eV": {"+1": -2.08, "0": null, "-1": 7.09}, "formation_energy_with_fermi_level_in_mid_gap_eV": 0.35, "growth_for_these_energies": {"favours_the_defect": "most", "chemical_potentials_from_elements_at_0_K_eV": {"Cl": -2.5, "O": -3.38}, "in_equilibrium_with": ["solid GaO from our own calculations", "solid CaGaO₂Cl from OQMD"]}, "unpaired_electrons": {"+1": 0, "0": 1, "-1": 0}}, "ground_state": {"method": "r²SCAN", "program": "our DFT code", "energy_above_hull_meV_per_atom": 0, "magnetic_order": "none"}, "notes_on_the_results": {"notes": ["Charges from +1 to −1 were calculated, in a supercell of 112 atoms whose images lie 12.0 Å apart. There, at one mean-value k-point, away from Γ, VASP relaxed twelve defect structures with PBEsol, and then, with r²SCAN, the best at each charge that the defect held. A relaxation stops, often at its first step in the second functional, once it is predicted to gain under 4 meV more in the first or 8 meV in the second, and that gain is counted. One that runs out of steps may have up to 50 meV left. The size correction (after Kumagai and Oba) uses a static permittivity of 10.7 to 12.6 by axis. Of three sites it is on the one that is lowest at a charge of +1, by 0.62 and 0.64 eV in PBEsol. Its other charges were started only there, and on another site its levels may differ. Of the eight sites that O has, only three were calculated.", "Aligned by the mean electrostatic potential, HSE06's valence-band top lies 0.78 eV below r²SCAN's, and its conduction-band bottom 0.34 eV above r²SCAN's, whose gap is 3.75 eV with the supercell's settings. Unless it is said below, a deep level stays put while those edges move, so its depth changes by that edge's shift.", "The formation energies and levels are from single points in our DFT code with r²SCAN, at the same k-point, on the structures that VASP relaxed: the perfect cell's and the defect's at charges of +1 and −1, and also as the trapped electron distorts it. The elements' energies are our DFT code's too, as the chemical potentials are. The structures, the spins, the orbitals that decide which states count and the relaxation that follows a capture are VASP's. So are r²SCAN's own gap and band edges above.", "At a charge of +1, it has 2 Ga at 2.28 to 2.61 Å and 2 Ca at 2.66 to 2.86 Å, where O had 2 Ga at 1.86 Å and 2 Ca at 2.38 to 2.61 Å, and one Ga atom has moved 0.8 Å away from the defect's site. At a charge of −1, it has 2 Ga at 2.30 to 2.73 Å, 1 O at 2.68 Å and 3 Ca at 2.71 to 3.18 Å, where O had 2 Ga at 1.86 Å and 2 Ca at 2.38 to 2.61 Å (of which 1 Ga is now 3.25 Å away), and lies 1.4 Å off the site. At a charge of 0 the defect has the localised electron. 45% of its orbital is on one Ga, with 22% in all on two O and 10% on one Cl nearby. The Ga's 3 bonds to O, of 1.81 to 1.84 Å, lengthen by 0.09 Å, and its bond to Cl, of 2.28 Å, lengthens by 0.49 Å. The Ga moves 0.27 Å relative to those neighbours.", "The following capture's numbers are only for information, and aren't settled, since the energy of one of its two charges isn't. At a charge of 0 the defect can capture a hole from the valence-band top, which frees 4.57 eV. The atoms then move, by 5.5 amu^½ Å in mass-weighted distance, and give 1.83 eV to phonons, so the emission peaks at 2.74 eV. Of that relaxation, 0.38 eV is the correction for the cell's size, mostly for the ions' polarisation beyond it. The motion and its forces are only those within the cell. By the forces that set off that motion, the phonons' mean energy is 45 meV, and so the Huang–Rhys factor is 41. That makes the band 0.67 eV wide at half its height in the cold, and 0.81 eV at 300 K. The two states' parabolas cross 1.0 eV up, which is the classical barrier to capture without light. Any error in HSE06's gap passes into these energies.", "At a charge of −1 the extra electrons spread widely from each of the search's usual starting structures that settled in PBEsol, whose conduction band lies too low. So three distorted starting structures were relaxed again at a k-point where that band lies 0.73 eV higher. The lowest structure that kept those electrons localised was relaxed in r²SCAN at the usual k-point, and kept them there too.", "At a charge of 0 the electron is loosely trapped. In our tests such ones came out up to 1.1 eV deeper than in HSE06, so that charge's energy and levels aren't settled.", "These numbers aren't settled, and are only for information. The charges that came out stable are +1, 0 and −1. With the Fermi level at the valence-band top, the formation energy came out at 2.49 eV at a charge of 0. A localised carrier's energy is from an orbital of the distorted cell without it, and moves with its band edge from r²SCAN to HSE06. Counted from the valence-band top, the runs put the level (+1/0) at 4.57 eV and the level (0/−1) at 4.61 eV.", "Cl₂ and O₂ are taken as no richer than at 1000 K and 1 bar, and all else is at 0 K. With the Fermi level less than 2.08 eV above the valence-band top its energy is below zero, so it would form until it had pushed the Fermi level back. The supercell's shape and volume were held, and the strain around this Cl reaches its images, so the formation energies may be too high or too low.", "Only the nearest neighbours are listed, so longer bonds may be left out. HSE06 often makes so wide a gap too narrow, by a few tenths of an eV or, in the widest, by over 2 eV, so levels may lie further from one edge or both than is given, and one just inside the true gap may be missed. The edges' error also passes into the formation energies of charged states, and of those with a shallow or localised carrier."]}, "run_times": {"this_property": ["Our DFT code, r²SCAN single point, 5 runs: from 32 s (56 atoms, 3×3×3 k-mesh) to 1.8 min (112 atoms, 1 k-point) on 4 vCPUs, summing to 5.2 min.", "Our DFT code, HSE06 single point (56 atoms, 8 k-points): 94 s on 32 vCPUs (AMD EPYC).", "Our DFT code, r²SCAN single point with band energies (56 atoms, 36 k-points, bands at 4 k-points): 30 s on 16 vCPUs (Intel Xeon).", "Our DFT code, r²SCAN single point with band energies (56 atoms, 36 k-points, bands at 12 k-points): 3.9 min on 4 vCPUs (Intel Xeon).", "Our DFT code, r²SCAN DFPT Γ-point phonons, permittivity and Born charges with their ground state (56 atoms, 3×3×3 k-mesh, further k-points of its own for the field's response): 15 min on 16 vCPUs (Intel Xeon).", "pydefect, finite-size charge corrections, 16 runs: 2 to 5 s each on 4 vCPUs (AMD EPYC), summing to 44 s.", "Its runs, timed or not, include those on the perfect crystal, and any on an element, but not those behind its hull of competing phases."]}}